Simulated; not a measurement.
{"formula": "Cu2In2SiS6", "space_group": "Cc", "property": "phonon spectrum", "method": {"name": "harmonic phonons by finite displacements in r²SCAN", "program": "The DFT code for the forces and phonopy 4.13 for the interpolation, with our own scripts for the force constants and sums", "known_error": "In our tests of r²SCAN on insulators without moments, the highest optical frequency at Γ, without any longitudinal shift, was typically 1.3% from the measured one (91 crystals) and the entropy at 298 K 1.2% (62), with nine in ten within about 6 and 4%, but one soft polar mode was 30% too low."}, "notes": ["The force constants are from frozen waves at 6 distinct wavevectors, on a superlattice that is at least 13 Å across.", "The LO–TO splitting is from Born charges and ε∞ found by perturbation theory with r²SCAN.", "The optical frequencies at Γ are without the shift of the longitudinal modes.", "The sums over the modes are given whether or not the crystal survives to each temperature, and leave out anharmonicity and thermal expansion.", "An instability between the calculated wavevectors could be missed, as could a weak one to a uniform strain.", "The Debye temperature is that of a Debye spectrum with the same mean frequency, and can lie far from the usual one, which rests on the sound waves.", "The dispersion's lines are in the reciprocal axes of the conventional cell, and run from Γ up to the wave that doubles the primitive cell. A point with * is interpolated, which is least sure for the lowest branches, and can make a real mode imaginary. At ζ = 0 the longitudinal modes have their shift for that direction.", "Wavevectors q are in the reciprocal axes of the conventional cell.", "The remaining notes are on the crystal's structure and ground state.", "r²SCAN puts Cu's and Ag's filled d levels too high, so such a compound's gap is typically 0.6 to 1.1 eV too narrow, and can close."], "structure": {"cell": {"a": 11.919, "b": 6.812, "c": 12.011, "beta": 110.34}, "sites": [["Cu", "4a", 0, 0.1156, 0], ["Cu", "4a", 0.2008, 0.2714, 0.6548], ["In", "4a", 0.0167, 0.3814, 0.3053], ["In", "4a", 0.3416, 0.0711, 0.9984], ["Si", "4a", 0.267, 0.2407, 0.2401], ["S", "4a", 0.0196, 0.2276, 0.4967], ["S", "4a", 0.1906, 0.2607, 0.0536], ["S", "4a", 0.1947, 0.0119, 0.7912], ["S", "4a", 0.2143, 0.5, 0.3048], ["S", "4a", 0.3824, 0.2496, 0.6087], ["S", "4a", 0.4546, 0.242, 0.3069]], "relaxed_in": "r²SCAN", "starting_structure": "a calculated one from the Materials Project"}, "values": {"has_imaginary_modes": false, "highest_frequency_cm-1": 591, "optical_frequencies_at_gamma_cm-1": [49, 51, 54, 55, 60, 62, 62, 66, 71, 71, 76, 77, 80, 84, 86, 87, 92, 96, 105, 110, 112, 118, 125, 135, 139, 146, 170, 170, 182, 187, 187, 200, 206, 213, 219, 220, 225, 237, 241, 264, 267, 270, 274, 278, 280, 280, 288, 292, 292, 304, 315, 319, 325, 327, 328, 421, 438, 540, 541, 544, 559, 576, 580], "highest_longitudinal_frequency_at_gamma_cm-1": 587, "frequencies_at_zone_boundary_cm-1": {"q = (0, 0, 1/2)": [33, 33, 36, 36, 53, 53, 58, 58, 66, 66, 67, 67, 73, 73, 79, 79, 84, 84, 88, 88, 99, 99, 112, 112, 122, 122, 138, 138, 165, 165, 173, 173, 188, 188, 202, 202, 216, 216, 223, 223, 239, 239, 265, 265, 272, 272, 279, 279, 290, 290, 297, 297, 310, 310, 322, 322, 328, 328, 430, 430, 541, 541, 556, 556, 580, 580], "q = (1, 0, 0)": [44, 48, 54, 59, 59, 61, 62, 63, 65, 68, 68, 68, 70, 74, 79, 80, 81, 87, 93, 99, 100, 104, 120, 124, 131, 136, 143, 149, 153, 168, 174, 176, 191, 191, 203, 205, 220, 221, 222, 225, 242, 248, 268, 269, 273, 274, 280, 280, 283, 286, 293, 299, 300, 301, 319, 321, 325, 332, 420, 421, 537, 546, 548, 552, 576, 589], "q = (1/2, 1/2, 1/2)": [46, 49, 51, 54, 58, 59, 61, 64, 65, 67, 70, 71, 74, 75, 77, 80, 82, 86, 88, 96, 102, 104, 116, 125, 126, 136, 143, 169, 170, 172, 174, 181, 192, 196, 205, 207, 215, 221, 224, 228, 234, 242, 261, 268, 271, 274, 275, 280, 282, 287, 288, 299, 303, 309, 316, 323, 325, 330, 414, 421, 530, 538, 550, 569, 570, 591], "q = (1/2, 1/2, 0)": [46, 49, 52, 55, 59, 60, 61, 62, 67, 68, 70, 70, 72, 76, 78, 83, 85, 86, 89, 95, 103, 104, 116, 125, 126, 136, 158, 162, 165, 172, 177, 178, 192, 195, 204, 208, 215, 222, 223, 226, 238, 239, 262, 268, 271, 273, 275, 280, 282, 284, 289, 297, 304, 311, 317, 323, 325, 330, 416, 420, 531, 537, 550, 566, 575, 590], "q = (1, 0, 1/2)": [49, 49, 52, 52, 58, 58, 62, 62, 68, 68, 70, 70, 75, 75, 78, 78, 86, 86, 97, 97, 103, 103, 123, 123, 135, 135, 150, 150, 160, 160, 171, 171, 191, 191, 204, 204, 218, 218, 224, 224, 247, 247, 269, 269, 274, 274, 281, 281, 285, 285, 289, 289, 304, 304, 320, 320, 329, 329, 420, 420, 543, 543, 547, 547, 583, 583]}, "dispersion_cm-1": {"(ζ, 0, 0)": {"ζ = 0": [0, 0, 0, 49, 53, 54, 55, 60, 62, 63, 66, 71, 72, 77, 77, 81, 84, 86, 87, 92, 96, 105, 112, 112, 118, 125, 135, 139, 150, 170, 170, 182, 187, 188, 205, 206, 213, 219, 223, 225, 237, 242, 267, 268, 270, 275, 278, 280, 283, 288, 292, 292, 304, 315, 319, 325, 327, 336, 421, 438, 540, 541, 548, 559, 580, 586], "ζ = 1/2*": [31, 37, 49, 54, 56, 58, 60, 60, 65, 66, 67, 69, 74, 75, 78, 79, 84, 85, 87, 96, 98, 103, 117, 118, 127, 127, 142, 143, 160, 161, 173, 177, 188, 189, 203, 204, 216, 217, 222, 227, 243, 244, 268, 268, 271, 274, 278, 279, 283, 288, 293, 294, 303, 309, 322, 322, 324, 334, 420, 430, 539, 544, 547, 557, 576, 588], "ζ = 1": [44, 48, 54, 59, 59, 61, 62, 63, 65, 68, 68, 68, 70, 74, 79, 80, 81, 87, 93, 99, 100, 104, 120, 124, 131, 136, 143, 149, 153, 168, 174, 176, 191, 191, 203, 205, 220, 221, 222, 225, 242, 248, 268, 269, 273, 274, 280, 280, 283, 286, 293, 299, 300, 301, 319, 321, 325, 332, 420, 421, 537, 546, 548, 552, 576, 589]}, "(0, ζ, 0)": {"ζ = 0": [0, 0, 0, 49, 51, 54, 55, 60, 62, 63, 66, 71, 71, 76, 77, 81, 84, 86, 89, 92, 96, 105, 111, 112, 119, 125, 135, 146, 146, 170, 171, 183, 187, 188, 200, 206, 213, 220, 220, 226, 238, 241, 264, 267, 274, 275, 278, 280, 280, 288, 292, 296, 304, 316, 319, 325, 328, 329, 422, 438, 541, 544, 545, 569, 576, 581], "ζ = 1/2*": [45, 51, 52, 56, 57, 60, 62, 64, 65, 67, 69, 71, 74, 76, 79, 82, 82, 88, 92, 94, 103, 105, 122, 123, 125, 130, 145, 164, 168, 175, 175, 180, 191, 197, 204, 207, 218, 221, 224, 226, 235, 240, 265, 266, 270, 274, 275, 280, 282, 286, 287, 297, 302, 311, 320, 322, 325, 328, 414, 421, 530, 538, 553, 565, 575, 588], "ζ = 1": [44, 48, 54, 59, 59, 61, 62, 63, 65, 68, 68, 68, 70, 74, 79, 80, 81, 87, 93, 99, 100, 104, 120, 124, 131, 136, 143, 149, 153, 168, 174, 176, 191, 191, 203, 205, 220, 221, 222, 225, 242, 248, 268, 269, 273, 274, 280, 280, 283, 286, 293, 299, 300, 301, 319, 321, 325, 332, 420, 421, 537, 546, 548, 552, 576, 589]}, "(0, 0, ζ)": {"ζ = 0": [0, 0, 0, 49, 51, 54, 56, 60, 62, 62, 66, 71, 72, 76, 77, 81, 84, 86, 87, 92, 96, 105, 112, 112, 118, 125, 138, 139, 152, 170, 171, 182, 187, 188, 202, 206, 214, 219, 221, 225, 237, 241, 264, 267, 270, 274, 278, 280, 288, 291, 292, 300, 305, 315, 319, 325, 327, 328, 421, 438, 540, 542, 553, 559, 580, 581], "ζ = 1/4*": [18, 19, 33, 46, 46, 54, 55, 60, 65, 65, 67, 70, 72, 76, 77, 80, 83, 87, 87, 89, 96, 102, 112, 112, 119, 124, 138, 139, 157, 169, 170, 180, 187, 188, 202, 204, 215, 218, 222, 224, 238, 240, 264, 266, 271, 273, 278, 281, 290, 291, 292, 301, 305, 313, 320, 324, 327, 328, 424, 435, 541, 542, 554, 558, 580, 581], "ζ = 1/2": [33, 33, 36, 36, 53, 53, 58, 58, 66, 66, 67, 67, 73, 73, 79, 79, 84, 84, 88, 88, 99, 99, 112, 112, 122, 122, 138, 138, 165, 165, 173, 173, 188, 188, 202, 202, 216, 216, 223, 223, 239, 239, 265, 265, 272, 272, 279, 279, 290, 290, 297, 297, 310, 310, 322, 322, 328, 328, 430, 430, 541, 541, 556, 556, 580, 580]}}, "density_of_states": {"bin_width_cm-1": 40, "percent_of_modes": [1, 22, 12, 8, 9, 10, 10, 11, 5, 0, 3, 0, 0, 5, 4]}, "mean_frequency_cm-1": 213, "mean_frequency_by_element_cm-1": {"Cu": 89, "In": 117, "Si": 409, "S": 255}, "debye_temperature_of_the_mean_frequency_K": 410, "widest_gap_cm-1": 92, "branch_groups": [{"branches": 42, "range_cm-1": [0, 249], "kinetic_energy_percent": {"S": 42, "Cu": 28, "In": 25}}, {"branches": 16, "range_cm-1": [261, 336], "kinetic_energy_percent": {"S": 88, "In": 11}}, {"branches": 2, "range_cm-1": [414, 438], "kinetic_energy_percent": {"S": 99}}, {"branches": 6, "range_cm-1": [530, 591], "kinetic_energy_percent": {"Si": 60, "S": 40}}], "zero_point_energy_meV_per_atom": 39.7, "vibrational_free_energy_meV_per_atom": {"50 K": 39, "100 K": 35, "200 K": 16, "298 K": -12, "600 K": -140, "1000 K": -368}, "vibrational_entropy_J_per_K_mol_atoms": {"50 K": 4.4, "100 K": 11.7, "200 K": 23.5, "298 K": 31.9, "600 K": 48.3, "1000 K": 60.8}, "isochoric_heat_capacity_J_per_K_mol_atoms": {"50 K": 7.4, "100 K": 13.8, "200 K": 19.9, "298 K": 22.3, "600 K": 24.2, "1000 K": 24.7}, "isochoric_specific_heat_at_298_K_J_per_g_K": 0.424, "mean_on_site_force_constant_N_per_m": {"Cu": 36, "In": 140, "Si": 335, "S": 149}, "rms_displacement_along_one_axis_at_298_K_Å": {"Cu": 0.148, "In": 0.11, "Si": 0.087, "S": 0.105}, "rms_displacement_along_one_axis_at_0_K_Å": {"Cu": 0.059, "In": 0.043, "Si": 0.047, "S": 0.053}, "rms_displacement_by_axis_at_298_K_Å": {"Cu": {"a": 0.15, "b": 0.146, "c": 0.152}, "In": {"a": 0.103, "b": 0.123, "c": 0.1}, "Si": {"a": 0.086, "b": 0.089, "c": 0.086}, "S": {"a": 0.104, "b": 0.107, "c": 0.106}}}, "ground_state": {"method": "r²SCAN", "program": "dft", "energy_above_hull_meV_per_atom": 47, "magnetic_order": "none"}, "notes_on_the_results": {"notes": ["The zone's boundary is listed only where a wave doubles the cell. The softest mode there has 41% of its kinetic energy on In, 29% on S and 26% on Cu."]}, "run_times": {"this_property": ["r²SCAN single point, 300 runs: from 28 s (22 atoms, 144 k-points) to 3.2 min (44 atoms, 72 k-points) on 16 vCPUs, summing to 5.5 h.", "r²SCAN DFPT permittivity and Born charges with their ground state (22 atoms, 98 k-points, further k-points of its own for the field's response): 4.5 min on 16 vCPUs (AMD EPYC).", "phonopy, phonon spectrum and thermal properties from given force constants (22 atoms): 7 s on 4 vCPUs (AMD EPYC).", "phonopy, phonon density of states from given force constants (22 atoms): 5 s on 4 vCPUs (AMD EPYC).", "phonopy, phonon dispersion from given force constants (22 atoms): 2 s on 4 vCPUs (AMD EPYC).", "Together these used 90 vCPU-hours."]}}